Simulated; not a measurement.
{"material": "AlN with Zn on 12.5% of the cation sites and Ti on 12.5% of the cation sites, stress-free", "wanted": "its permittivity, stiffness and piezoelectric constants", "series": ["AlN with 6 X on cation sites and 6 Ti on cation sites, in a cell of 48 formula units, stress-free: the element X changes", "AlN with n Zn on cation sites and n Ti on cation sites, in a cell of 48 formula units, stress-free: the number n changes", "AlN with 6 Zn on cation sites and 6 X on cation sites, in a cell of 48 formula units, stress-free: the element X changes"], "method": "Plane-wave PAW DFT in our DFT code, at 0 K, in a neutral periodic cell of 48 formula units, Al36Zn6Ti6N48, with a smooth cutoff centred at 570 eV (510 in HSE06). Structures were searched with the learned potential PET-MAD, and relaxed on the forces of r²SCAN+rVV10. The cations are in one fixed quasi-random arrangement. The cell's a and c are relaxed, and it keeps its hexagonal shape. Values in r²SCAN, PBEsol, LDA and HSE06 are each relaxed again in that functional, on its own lattice. Gaps are between the last filled and the first empty level on four k-points that include Γ, after a search for lower electronic states. Optical permittivities and Born charges are by perturbation theory, on k-points that our DFT code refines. The ions' harmonic response, the stiffness and the Berry phases are by finite differences on the k-point (¼, ¼, ¼), and in HSE06 on those four points.", "definitions": "Permittivities are relative and at fixed strain, stiffnesses are at fixed field, and piezoelectric constants are the proper ones. All are those of one domain, with no part from moving walls, hopping defects or a change of phase. Axis 3 is c, from a cation to the anion that it bonds along c, and the tensors are averaged about it. d33f = e33/C33 and e31f = e31 − e33·C13/C33 are a clamped film's, kt² = e33²/(e33² + ε₀·ε33·C33), and the sound speed is the longitudinal one at open circuit. The effective polar frequency is that at which one vibration with all the Born charges' strength would give the ions' part of the permittivity. The shifts are means along axis 3, for a field or a strain along it, and linearity is tested only there. Coordinations are Hoppe's effective ones.", "known_errors": ["Mean errors of r²SCAN+rVV10 against measurements at room temperature, with marks that were set beforehand: undoped wurtzites' stiffness, 5% on 15 values (mark 10%); undoped wurtzites' piezoelectric constants, 17% on 6 values (mark 20%); undoped wurtzites' static permittivity, 8% on 5 values (mark 15%); AlScN's stiffness, 5% on 14 values (mark 10%) and 8% on 6 changes with doping (mark 50%); AlScN's piezoelectric constants e, 10% on 11 values (mark 20%) and 22% on 2 changes with doping (mark 50%); AlScN's piezoelectric constants d, 13% on 7 values (mark 30%); d33 in wurtzite alloys other than AlScN, 57% on 4 values (mark 30%), which misses; their gain in d33, 37% on 6 changes with doping (mark 50%); AlN alloys' coupling, 36% on 7 values (mark 30%) and 65% on 2 changes with doping (mark 50%), which misses; AlN alloys' sound speed, 6% on 5 values (mark 7%) and 20% on 3 changes with doping (mark 50%); AlN alloys' static permittivity, 19% on 8 values (mark 20%); wurtzites' optical permittivity, 12% on 11 values (mark 10%) and 37% on 5 changes with doping (mark 50%), which misses.", "For AlN and its alloys alone, the sizes were off by these amounts: static permittivity −35 to +15% (9 values); constants e −13 to +24% (14 values); constants d −22 to +28% (9 values); coupling −4 to +94% (7 values); stiffness −16 to +14% (19 values); optical permittivity −6 to −3% (3 values).", "Most alloys' measured values are films' or resonators', and laboratories differ by up to about half, so that error may not all be the method's. Strained films, GaN's piezoelectric constants and hosts other than AlN, GaN and ZnO weren't checked against measurements.", "Against denser k-meshes, in three alloys, the semilocal permittivities, stiffnesses and e33 moved by 0.2% at most, and the shears' e by under 2%.", "In 8 polar cells VASP, along our DFT code's patterns of shifts, differed on average by 12.6% in the ions' part of ε33, 1.2% in e33 and 0.3% in C33.", "In 12 nitride alloys, the standard deviation between two or three quasi-random arrangements was 0 to 8% in e33, 1 to 12% in d33f and 0 to 5% in ε33."], "phases": {"wurtzite": {"static_permittivity_33": {"r²SCAN+rVV10": 12.0, "r²SCAN": 12.04, "PBEsol": 12.97, "LDA": 12.68, "HSE06": 11.86}, "static_permittivity_11": {"r²SCAN+rVV10": 9.36, "r²SCAN": 9.4, "PBEsol": 10.01, "LDA": 9.78, "HSE06": 9.23}, "optical_permittivity_33": {"r²SCAN+rVV10": 5.36, "r²SCAN": 5.34, "PBEsol": 5.92, "LDA": 5.85, "HSE06": 5.04}, "optical_permittivity_11": {"r²SCAN+rVV10": 4.99, "r²SCAN": 4.97, "PBEsol": 5.45, "LDA": 5.38, "HSE06": 4.75}, "e33_C_per_m2": {"r²SCAN+rVV10": 1.75, "r²SCAN": 1.67, "PBEsol": 1.84, "LDA": 1.96, "HSE06": 1.71}, "e31_C_per_m2": {"r²SCAN+rVV10": -0.59, "r²SCAN": -0.57, "PBEsol": -0.64, "LDA": -0.67, "HSE06": -0.57}, "e15_C_per_m2": {"r²SCAN+rVV10": -0.25, "r²SCAN": -0.23, "PBEsol": -0.28, "LDA": -0.29, "HSE06": -0.24}, "d33_pm_per_V": {"r²SCAN+rVV10": 8.3, "r²SCAN": 7.8, "PBEsol": 9.9, "LDA": 10.2, "HSE06": 8.1}, "d31_pm_per_V": {"r²SCAN+rVV10": -3.2, "r²SCAN": -3.0, "PBEsol": -3.8, "LDA": -4.0, "HSE06": -3.1}, "d15_pm_per_V": {"r²SCAN+rVV10": -2.4, "r²SCAN": -2.3, "PBEsol": -2.9, "LDA": -3.0, "HSE06": -2.3}, "d33f_pm_per_V": {"r²SCAN+rVV10": 5.77, "r²SCAN": 5.49, "PBEsol": 6.61, "LDA": 6.76, "HSE06": 5.68}, "e31f_C_per_m2": {"r²SCAN+rVV10": -1.29, "r²SCAN": -1.21, "PBEsol": -1.43, "LDA": -1.53, "HSE06": -1.25}, "thickness_coupling_kt2_percent": {"r²SCAN+rVV10": 8.7, "r²SCAN": 7.9, "PBEsol": 9.6, "LDA": 10.6, "HSE06": 8.5}, "C33_GPa": {"r²SCAN+rVV10": 303, "r²SCAN": 304, "PBEsol": 279, "LDA": 290, "HSE06": 302}, "C11_GPa": {"r²SCAN+rVV10": 356, "r²SCAN": 354, "PBEsol": 332, "LDA": 349, "HSE06": 356}, "C12_GPa": {"r²SCAN+rVV10": 146, "r²SCAN": 142, "PBEsol": 141, "LDA": 151, "HSE06": 144}, "C13_GPa": {"r²SCAN+rVV10": 121, "r²SCAN": 117, "PBEsol": 119, "LDA": 127, "HSE06": 120}, "C44_GPa": {"r²SCAN+rVV10": 103, "r²SCAN": 103, "PBEsol": 93, "LDA": 97, "HSE06": 105}, "sound_speed_along_c_km_per_s": {"r²SCAN+rVV10": 9.44, "r²SCAN": 9.43, "PBEsol": 9.11, "LDA": 9.22, "HSE06": 9.41}, "gap_eV": {"r²SCAN+rVV10": 1.43, "r²SCAN": 1.44, "PBEsol": 1.23, "LDA": 1.19, "HSE06": 2.49}, "lattice_constants_A": {"r²SCAN+rVV10": [3.153, 5.002], "r²SCAN": [3.157, 5.012], "PBEsol": [3.159, 5.005], "LDA": [3.134, 4.961], "HSE06": [3.156, 5.001]}, "what_explains_them_in_r²SCAN+rVV10": {"c_over_a": 1.586, "mean_u": 0.3842, "least_and_most_buckling_of_a_column_A": [0.44, 0.66], "volume_per_cation_site_A3": 21.54, "density_g_per_cm3": 3.731, "by_element": {"Al": {"coordination": 3.9, "bond_A": 1.89, "bader_charge_e": 2.5, "born_charge_11_33_e": [2.64, 2.78], "shift_against_N_pm_per_MV_per_cm": 0.25, "shift_against_N_pm_per_percent_of_strain": 0.94}, "Ti": {"coordination": 3.9, "bond_A": 1.922, "bader_charge_e": 2.04, "born_charge_11_33_e": [3.46, 3.88], "shift_against_N_pm_per_MV_per_cm": 0.37, "shift_against_N_pm_per_percent_of_strain": 2.11}, "Zn": {"coordination": 3.9, "bond_A": 2.021, "bader_charge_e": 1.11, "born_charge_11_33_e": [1.8, 2.02], "shift_against_N_pm_per_MV_per_cm": 0.31, "shift_against_N_pm_per_percent_of_strain": 1.04}, "N": {"coordination": 3.9, "bond_A": 1.905, "bader_charge_e": -2.27, "born_charge_11_33_e": [-2.64, -2.82]}}, "largest_shear_stress_that_the_held_shape_leaves_GPa": 0.4, "effective_polar_frequency_11_33_per_cm": [625, 541], "ions'_part_of_the_permittivity_33": {"linear": 6.64, "between fields of ±1 MV/cm": 6.63}, "with_the_ions_clamped": {"e33_C_per_m2": -0.62, "C33_GPa": 432}, "ions'_part_of_e33_C_per_m2": {"linear": 2.37, "between strains of ±0.5%": 2.37}}}}, "changes": {"from": "AlN, stress-free", "the wurtzite phase's static permittivity along c": {"r²SCAN+rVV10": 2.85, "r²SCAN": 2.87, "PBEsol": 3.18, "LDA": 3.15, "HSE06": 2.71, "methods_agree_on_the_sign": "yes"}, "the wurtzite phase's e33, in C/m²": {"r²SCAN+rVV10": 0.24, "r²SCAN": 0.21, "PBEsol": 0.25, "LDA": 0.32, "HSE06": 0.18, "methods_agree_on_the_sign": "yes"}, "the wurtzite phase's d33 with its plane clamped, in pm/V": {"r²SCAN+rVV10": 1.85, "r²SCAN": 1.68, "PBEsol": 2.13, "LDA": 2.33, "HSE06": 1.66, "methods_agree_on_the_sign": "yes"}, "the wurtzite phase's thickness coupling kt², in %": {"r²SCAN+rVV10": 1.9, "r²SCAN": 1.5, "PBEsol": 2.0, "LDA": 2.7, "HSE06": 1.4, "methods_agree_on_the_sign": "yes"}, "the wurtzite phase's C33, in GPa": {"r²SCAN+rVV10": -81, "r²SCAN": -80, "PBEsol": -75, "LDA": -81, "HSE06": -79, "methods_agree_on_the_sign": "yes"}}, "r²SCAN+rVV10_structure_of_the_wurtzite_phase": {"cell_A": [[9.46, 0.0, 0.0], [0.0, 10.924, 0.0], [0.0, 0.0, 10.004]], "fractional_positions": {"Al": "0.9969 0.0014 0.9993; 0.1635 0.2500 0.0005; 0.0025 0.1639 0.2519; 0.1644 0.4114 0.2520; 0.9998 0.9997 0.5023; 0.1661 0.2464 0.5042; 0.0004 0.1667 0.7496; 0.1627 0.4134 0.7498; 0.9998 0.4983 0.9964; 0.9989 0.6680 0.2551; 0.1656 0.9240 0.2549; 0.9989 0.5009 0.5057; 0.1608 0.7553 0.5053; 0.9961 0.6665 0.7473; 0.1660 0.9190 0.7469; 0.3313 0.1659 0.2515; 0.4994 0.4106 0.2507; 0.5005 0.2456 0.5046; 0.3303 0.4966 0.0008; 0.5042 0.7519 0.9931; 0.5005 0.9262 0.2556; 0.5024 0.7563 0.5035; 0.5007 0.9165 0.7500; 0.8346 0.2479 0.9956; 0.6660 0.1624 0.2534; 0.6675 0.9990 0.5009; 0.8338 0.2449 0.5036; 0.6676 0.1642 0.7467; 0.8333 0.4149 0.7504; 0.6677 0.5004 0.9935; 0.8328 0.7536 0.9955; 0.8341 0.9226 0.2536; 0.6687 0.4990 0.5058; 0.8360 0.7538 0.5035; 0.6692 0.6679 0.7494; 0.8343 0.9184 0.7506", "Ti": "0.1639 0.7527 0.9906; 0.5000 0.2490 0.9935; 0.3316 0.6688 0.2406; 0.3323 0.4980 0.4993; 0.8352 0.4136 0.2475; 0.6691 0.6698 0.2480", "Zn": "0.3395 0.9981 0.0003; 0.3331 0.0018 0.5030; 0.3334 0.1626 0.7476; 0.5029 0.4139 0.7480; 0.3345 0.6717 0.7476; 0.6674 0.9965 0.0005", "N": "0.9993 0.0016 0.1901; 0.1627 0.2508 0.1915; 0.9990 0.1660 0.4403; 0.1596 0.4168 0.4401; 0.9988 0.0026 0.6911; 0.1546 0.2547 0.6892; 0.9996 0.1673 0.9418; 0.1648 0.4178 0.9426; 0.0026 0.5022 0.1908; 0.1602 0.7528 0.1907; 0.9982 0.6642 0.4425; 0.1528 0.9114 0.4382; 0.9980 0.5001 0.6938; 0.1538 0.7531 0.6927; 0.9943 0.6621 0.9410; 0.1562 0.9144 0.9392; 0.3321 0.0002 0.2047; 0.5027 0.2484 0.1933; 0.3325 0.1817 0.4370; 0.5070 0.4171 0.4395; 0.3329 0.9875 0.6994; 0.5106 0.2447 0.6871; 0.3302 0.1767 0.9536; 0.4988 0.4228 0.9558; 0.3315 0.4954 0.1977; 0.5019 0.7540 0.1905; 0.3319 0.6724 0.4358; 0.5120 0.9119 0.4389; 0.3218 0.4960 0.6816; 0.5119 0.7505 0.6874; 0.3356 0.6639 0.9638; 0.5028 0.9062 0.9348; 0.6688 0.0005 0.2030; 0.8340 0.2477 0.1906; 0.6691 0.1671 0.4413; 0.8347 0.4151 0.4393; 0.6702 0.9993 0.6900; 0.8346 0.2506 0.6918; 0.6718 0.1736 0.9362; 0.8340 0.4161 0.9452; 0.6648 0.4988 0.1906; 0.8372 0.7524 0.1911; 0.6696 0.6650 0.4379; 0.8351 0.9161 0.4426; 0.6797 0.5061 0.6902; 0.8335 0.7511 0.6914; 0.6697 0.6652 0.9447; 0.8448 0.9118 0.9376"}}, "run_times": ["one phase's search with PET-MAD, and its r²SCAN+rVV10 relaxations in our DFT code, 2 runs (96 atoms): 186 to 205 s each on 8 vCPUs (AMD EPYC).", "r²SCAN+rVV10 relaxations and responses to fields and strains, for 1 phase, in our DFT code (96 atoms): 61 s on one H200.", "the phases relaxed again in r²SCAN, in our DFT code, with steps from PET-MAD (96 atoms): 53 s on 8 vCPUs (AMD EPYC).", "r²SCAN relaxations and responses to fields and strains, for 1 phase, in our DFT code (96 atoms): 42 s on one H200.", "the phases relaxed again in PBEsol, in our DFT code, with steps from PET-MAD (96 atoms): 56 s on 8 vCPUs (AMD EPYC).", "PBEsol relaxations and responses to fields and strains, for 1 phase, in our DFT code (96 atoms): 43 s on one H200.", "the phases relaxed again in LDA, in our DFT code, with steps from PET-MAD (96 atoms): 60 s on 8 vCPUs (AMD EPYC).", "LDA relaxations and responses to fields and strains, for 1 phase, in our DFT code (96 atoms): 41 s on one H200.", "HSE06 relaxations and responses to fields and strains, for 1 phase, in our DFT code (96 atoms): 140 s on one H200."]}